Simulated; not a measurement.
{"formula": "LiIn2S3Br", "space_group": "R-3m", "property": "orbital make-up of the electronic states", "method": {"name": "r²SCAN, with Löwdin's projections of the states", "program": "our DFT code", "known_error": "In our tests on 61 crystals, our DFT code and VASP agreed within 0.05 eV on a centre and 1 point on a share nine times in ten, but another choice of orbitals often changes a share by 10 to 60% of itself, and typically moves a centre by 0.1 eV, or by 0.3 for an early metal's d and 0.7 for a metal's p."}, "notes": ["Our DFT code projects the states on free atoms' orbitals, made orthogonal by Löwdin's method, and our own script averages over energy, so counts and shares are approximate.", "A shell's centre is the mean energy of the middle 80% of its filled states, over all its element's atoms, and its marks are the means around their 10% and 90% points. Its count includes its share of the bonds, so a formally empty shell has one too.", "Energies are from the valence-band top, and states are counted down to −17 eV. A shell may have gaps between its marks, so its centre is a mean and needn't be a level. Weight in a distant band can pull a mark far out, and the centre too.", "The shares of the highest filled and the lowest empty state are means over any states that are degenerate with them. Those within 0.3 eV can differ, since a flatter band nearby can outweigh that state.", "The rest of the states lies in shells that aren't named, such as most elements' outer s, or in no orbital, as between the atoms. Most metals' empty p shells aren't projected on, so their neighbours' counts and shares take in part of that weight.", "These states are calculated without spin–orbit coupling, which would split Br 4p and In 5p.", "The remaining notes are on the crystal's structure and ground state.", "The gap in r²SCAN is typically 20 to 30% too narrow, by our tests."], "structure": {"cell": {"a": 7.755, "c": 18.622}, "sites": [["Li", "6c", 0, 0, 0.4032], ["In", "3a", 0, 0, 0], ["In", "9d", 0.5, 0, 0.5], ["S", "18h", 0.1527, 0.8473, 0.0904], ["Br", "6c", 0, 0, 0.2638]], "relaxed_in": "r²SCAN", "starting_structure": "a calculated one, made by putting other elements into a structure from the Materials Project or the Crystallography Open Database and relaxing it with the learned potential PET-OMat"}, "values": {"filled_shells": {"In 5s": {"electrons_per_atom": 0.9, "centre_eV": -5.56, "lower_mark_eV": -12.0, "upper_mark_eV": -3.3}, "In 5p": {"electrons_per_atom": 1.5, "centre_eV": null, "lower_mark_eV": null, "upper_mark_eV": -1.5}, "S 3p": {"electrons_per_atom": 4.8, "centre_eV": -1.73, "lower_mark_eV": -4.4, "upper_mark_eV": -0.3}, "Br 4p": {"electrons_per_atom": 5.4, "centre_eV": -2.78, "lower_mark_eV": -4.7, "upper_mark_eV": -1.4}}, "shares_within_0.3_eV_of_the_valence_band_top_percent": {"S 3p": 96, "Br 4p": 1, "In 5p": 1, "the rest": 2}, "shares_within_0.3_eV_of_the_conduction_band_bottom_percent": {"In 5s": 44, "S 3p": 37, "Br 4p": 2, "In 5p": 1, "the rest": 17}, "shares_of_the_highest_filled_state_percent": {"S 3p": 98, "the rest": 2}, "shares_of_the_lowest_empty_state_percent": {"In 5s": 44, "S 3p": 37, "Br 4p": 1, "the rest": 18}}, "ground_state": {"method": "r²SCAN", "program": "our DFT code", "energy_above_hull_meV_per_atom": 32, "magnetic_order": "none"}, "notes_on_the_results": {"notes": ["Part of In 5p lies far down, among the s bands, which pull its lower mark down to −13.1 eV, and can pull its centre too, which comes out at −5.71 eV, so neither is given as a value."]}, "run_times": {"this_property": ["Our DFT code, r²SCAN single point with density of states (14 atoms, 4×4×4 k-mesh, 9×9×9 k-mesh for the density of states): 20 s on 16 vCPUs (Intel Xeon)."]}}